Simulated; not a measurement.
{"formula": "Rb2CdSiTe4", "space_group": "I-42m", "property": "orbital make-up of the electronic states", "method": {"name": "r²SCAN+rVV10, with Löwdin's projections of the states", "program": "our DFT code", "known_error": "In our tests on 61 crystals, our DFT code and VASP agreed within 0.05 eV on a centre and 1 point on a share nine times in ten, but another choice of orbitals often changes a share by 10 to 60% of itself, and typically moves a centre by 0.1 eV, or by 0.3 for an early metal's d and 0.7 for a metal's p."}, "notes": ["Our DFT code projects the states on free atoms' orbitals, made orthogonal by Löwdin's method, and our own script averages over energy, so counts and shares are approximate.", "A shell's centre is the mean energy of the middle 80% of its filled states, over all its element's atoms, and its marks are the means around their 10% and 90% points. Its count includes its share of the bonds, so a formally empty shell has one too.", "In our tests against measurement (in arXiv:1505.05245 and arXiv:2007.11150), r²SCAN put the d states of Zn and Cd 1.6 to 3.2 eV too high.", "Energies are from the valence-band top, and states are counted down to −17 eV. A shell may have gaps between its marks, so its centre is a mean and needn't be a level. Weight in a distant band can pull a mark far out, and the centre too.", "The shares of the highest filled and the lowest empty state are means over any states that are degenerate with them. Those within 0.3 eV can differ, since a flatter band nearby can outweigh that state.", "These states are calculated without spin–orbit coupling, which would split Rb 4p and Te 5p.", "The remaining notes are on the crystal's structure and ground state.", "The gap in r²SCAN+rVV10 is typically 20 to 30% too narrow, by our tests.", "With spin–orbit coupling a gap in r²SCAN+rVV10 is usually too narrow, so it needn't be nearer the real one than the gap without."], "caution": "Some of these results are doubtful; see the notes after them.", "values": {"filled_shells": {"Rb 4p": {"electrons_per_atom": 6.0, "centre_eV": -10.92, "lower_mark_eV": -11.4, "upper_mark_eV": -10.5}, "Cd 4d": {"electrons_per_atom": 10.0, "centre_eV": -7.99, "lower_mark_eV": -8.2, "upper_mark_eV": -7.9}, "Si 3p": {"electrons_per_atom": 2.5, "centre_eV": null, "lower_mark_eV": null, "upper_mark_eV": -2.1}, "Te 5s": {"electrons_per_atom": 1.8, "centre_eV": -10.15, "lower_mark_eV": -11.6, "upper_mark_eV": -6.0}, "Te 5p": {"electrons_per_atom": 4.7, "centre_eV": -1.49, "lower_mark_eV": -4.0, "upper_mark_eV": -0.3}}, "shares_within_0.3_eV_of_the_valence_band_top_percent": {"Te 5p": 95, "Cd 4d": 1, "Si 3p": 1, "the rest": 3}, "shares_within_0.3_eV_of_the_conduction_band_bottom_percent": {"Te 5p": 48, "Si 3p": 1, "the rest": 50}, "shares_of_the_highest_filled_state_percent": {"Te 5p": 96, "Cd 4d": 1, "Si 3p": 1, "the rest": 2}, "shares_of_the_lowest_empty_state_percent": {"Te 5p": 47, "the rest": 53}}, "structure": {"cell": {"a": 8.746, "c": 7.229}, "sites": [["Rb", "4c", 0, 0.5, 0], ["Cd", "2a", 0, 0, 0], ["Si", "2b", 0, 0, 0.5], ["Te", "8i", 0.162, 0.162, 0.2824]], "relaxed_in": "r²SCAN+rVV10", "starting_structure": "a calculated one, made by putting other elements into a structure from the Materials Project or the Crystallography Open Database and relaxing it with the learned potential PET-OMat"}, "ground_state": {"method": "r²SCAN+rVV10", "program": "our DFT code", "energy_above_hull_meV_per_atom": 0, "magnetic_order": "none"}, "notes_on_the_results": {"notes": ["Part of Si 3p lies far down, among the s bands, which pull its lower mark down to −10.4 eV, and can pull its centre too, which comes out at −4.40 eV, so neither is given as a value.", "The highest energy at which Rb 4p holds most of the states is −10.55 eV, and the next band begins 0.05 eV above that.", "The rest of the states lies in shells that aren't named, such as most elements' outer s, or in no orbital, as between the atoms. At the conduction-band bottom it is so large that the named shells are a poor description. Most metals' empty p shells aren't projected on, so their neighbours' counts and shares take in part of that weight."]}, "run_times": {"this_property": ["Our DFT code, r²SCAN+rVV10 single point with density of states (8 atoms, 5×5×5 k-mesh, 10×10×10 k-mesh for the density of states): 16 s on 16 vCPUs (AMD EPYC)."]}}